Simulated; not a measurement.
{"formula": "BaLuCuFeO5", "space_group": "P4mm", "property": "Bader charges", "method": {"name": "r²SCAN+U (U = 3 eV on Cu and 2.5 eV on Fe), with Bader's analysis of the density", "program": "our DFT code", "known_error": "In our tests on over 100 crystals, our DFT code's and VASP's mean charges of an element differed by 0.01 e in the median, and by about 0.3 e at most, in perchlorates, where our DFT code's match a calculation with all the electrons."}, "notes": ["Sites are numbered by element in the order of the structure's list, and are given only where an element's atoms differ by 0.05 e or more.", "A Bader charge is not an oxidation state: in a salt it's usually smaller, and in an alloy it also counts how the atoms share the space.", "Our own script averages the atoms' charges, and gives any maximum of the density on a bond between two like atoms of a non-metal or metalloid to those atoms.", "The remaining notes are on the crystal's structure and ground state.", "In our tests on ten oxides and oxychlorides of divalent Cu, the gap in r²SCAN with a U missed measured ones by 0.4 eV on average, and was from 1.0 too narrow to 0.4 too wide.", "r²SCAN+U can choose the wrong magnetic order, or give one to a crystal that really has none.", "Where Cu is beyond divalent, the gap and the moments can be false: r²SCAN with a U gave both to LaCuO₃, whose films are paramagnetic metals (Wang et al., arXiv:2504.07369, 2025)."], "structure": {"cell": {"a": 3.84, "c": 7.758}, "sites": [["Ba", "1a", 0, 0, 0], ["Lu", "1a", 0, 0, 0.4648], ["Cu", "1b", 0.5, 0.5, 0.2573], ["Fe", "1b", 0.5, 0.5, 0.7056], ["O", "1b", 0.5, 0.5, 0.9445], ["O", "2c", 0.5, 0, 0.2823], ["O", "2c", 0.5, 0, 0.6366]], "relaxed_in": "r²SCAN+U (U = 3 eV on Cu and 2.5 eV on Fe)", "starting_structure": "a calculated one from the Materials Project"}, "values": {"mean_charges_e": {"Ba": 1.57, "Lu": 2.23, "Cu": 1.1, "Fe": 1.79, "O": -1.34}, "charges_of_unlike_sites_e": {"O1": -1.34, "O2": -1.31, "O3": -1.37}, "mean_basin_volumes_Å3": {"Ba": 22.2, "Lu": 11.5, "Cu": 9.7, "Fe": 8.4, "O": 12.5}}, "ground_state": {"method": "r²SCAN+U", "program": "our DFT code", "energy_above_hull_meV_per_atom": 5, "magnetic_order": "antiferromagnetic"}, "run_times": {"this_property": ["Our DFT code, r²SCAN+U single point with Bader charges (18 atoms, 200 k-points, spin-polarised): 27 s on 16 vCPUs (AMD EPYC)."]}}